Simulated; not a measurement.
{"formula": "Mg2SnSiAs4", "space_group": "I-4", "property": "second-order optical susceptibility", "method": {"name": "r²SCAN perturbation theory to third order, for the electrons at low frequency with the ions held, on the structure from r²SCAN+rVV10", "program": "The DFT code, with our own scripts for the figures over directions", "known_error": "In our tests on 17 crystals with gaps over 1.5 eV in r²SCAN, a main entry was typically 15% from the one measured with infrared light and at worst 3 times it, in NaNO₂, and small entries were far rougher."}, "notes": ["The response has local fields but no excitons, and keeps r²SCAN's own gap, which is about 1.6 eV on its k-mesh, though a mesh can miss the band edges.", "d is half of χ⁽²⁾, in Voigt's notation with x, y and z along a, b and c. Symmetry, and Kleinman's at low frequency, gives the entries that aren't listed, and all change sign in the inverted crystal.", "A powder's d is Kurtz and Perry's root mean square over orientations, which ignores phase matching. The largest d is a size, without its sign.", "The values leave out spin–orbit coupling.", "The remaining notes are on the crystal's structure and ground state.", "The gap in r²SCAN+rVV10 is typically 20 to 30% too narrow, by our tests."], "structure": {"cell": {"a": 5.98, "c": 11.289}, "sites": [["Mg", "2a", 0, 0, 0], ["Mg", "2c", 0, 0.5, 0.25], ["Sn", "2b", 0, 0, 0.5], ["Si", "2d", 0, 0.5, 0.75], ["As", "8g", 0.2298, 0.268, 0.8665]], "relaxed_in": "r²SCAN+rVV10", "starting_structure": "a calculated one from the Open Quantum Materials Database"}, "values": {"powder_d_pm_per_V": 67.5, "largest_d_with_pump_and_harmonic_polarised_alike_pm_per_V": 92.2, "light_polarised_for_that_d": "at θ = 55° from z and φ = 39° from x", "d_pm_per_V": {"d14": -77.9, "d31": -17.7}, "refractive_indices_for_light_polarised": {"across c": 2.995, "along c": 3.1}, "miller_ratio_pm_per_V": 0.123}, "ground_state": {"method": "r²SCAN+rVV10", "program": "dft", "energy_above_hull_meV_per_atom": 3, "magnetic_order": "none"}, "notes_on_the_results": {"notes": ["Miller's ratio is the powder's d over the cube of the mean linear susceptibility. The run bounds its own numerical error at 3.59 pm/V in an entry of d."]}, "run_times": {"this_property": ["r²SCAN DFPT Raman tensors and χ⁽²⁾ with their ground state (8 atoms, 4×4×4 k-mesh, 640-point k-mesh for the field's response in a reduced basis): 39 min on 16 vCPUs (AMD EPYC)."]}}